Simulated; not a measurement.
{"formula": "PdAg4Au2", "space_group": "Cmmm", "property": "electric field gradients and quadrupole couplings", "method": {"name": "r²SCAN", "program": "our DFT code", "known_error": "These runs use's own PAW data, which differ from the ground state's."}, "notes": ["The gradients are for atoms at rest. Vzz is the tensor's principal value of largest size. A coupling is the size of eQVzz/h, for the isotope's tabulated quadrupole moment Q (Stone, IAEA, INDC(NDS)-0833, 2021). A site's number counts its element's sites in the structure's order.", "Spin–orbit coupling is left out, which can move the gradients at and beside Au. In our tests it moved some heavy elements' by next to nothing, and Bi's in Bi₂Se₃ by over half."], "caution": "Some of these results are doubtful; see the notes after them.", "structure": {"cell": {"a": 2.859, "b": 22.087, "c": 4.005}, "sites": [["Pd", "2a", 0, 0, 0], ["Ag", "4i", 0, 0.1311, 0], ["Ag", "4j", 0, 0.4359, 0.5], ["Au", "4j", 0, 0.3038, 0.5]], "relaxed_in": "r²SCAN", "starting_structure": "a calculated one from the Alexandria database"}, "values": {"sites": {"Pd": {"Vzz_1e21_V_per_m2": -1.02, "asymmetry": 0.4, "isotope": "105Pd", "quadrupole_coupling_size_MHz": 16.3, "highest_NQR_line_MHz": 4.75}, "Ag1": {"Vzz_1e21_V_per_m2": -1.64, "asymmetry": 0.2}, "Ag2": {"Vzz_1e21_V_per_m2": 1.18, "asymmetry": 0.48}, "Au": {"Vzz_1e21_V_per_m2": 15.9, "asymmetry": 0.27, "Vzz_axis": "along c", "isotope": "197Au", "quadrupole_coupling_size_MHz": 210, "highest_NQR_line_MHz": 106}}}, "ground_state": {"method": "r²SCAN", "program": "our DFT code", "energy_above_hull_meV_per_atom": 89, "magnetic_order": "none"}, "notes_on_the_results": {"notes": ["By Löwdin's projections in our DFT code, Au's d orbitals hold 9.79 electrons, and dxy + dx²−y² − (dxz + dyz)/2 − dz² is −0.05, with z along the axis of Vzz. These counts move charge from anions to cations, so they compare only between sites with like neighbours, and to about 0.03 electron. A positive imbalance makes Vzz more positive, but uneven p orbitals, which aren't counted, often outweigh it.", "The gradient at Pd is what is left of large parts that cancel. In our repeats of gradients over 0.3 × 10²¹ V/m² that passed our other checks, our DFT code's and VASP's sizes differed by over a quarter at 3 of 36 sites of Pd.", "The gradient at Au is less sure than the known error says. Those of linear gold(I) were 11 to 38% too small, and those of square-planar gold(III) up to 1.9 mm/s off, most of all where the measured one is near zero.", "At Pd, Ag1 and Ag2, a coarser mesh of k-points may change the gradient by up to a quarter, or by 0.04 × 10²¹ V/m² where it is small."]}, "run_times": {"this_property": ["Our DFT code, r²SCAN single point with electric field gradients (7 atoms, 3,600 k-points): 1.9 min on 4 vCPUs (Intel Xeon).", "Our DFT code, r²SCAN single point with electric field gradients on a coarser k-mesh as a check (7 atoms, 2,000 k-points): 2.1 min on 4 vCPUs (Intel Xeon).", "Our DFT code, r²SCAN single point (7 atoms, 800 k-points): 68 s on 4 vCPUs (Intel Xeon).", "Together these used 21 vCPU-minutes."]}}